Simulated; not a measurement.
{"material": "amorphous SiO₂/largely crystalline HfO₂ with an oxide layer of 75% Sc and 25% Ge", "family": "dipole layers between amorphous silica and largely crystalline hafnia", "design": {"dopant": "Ge", "codopant": "Sc", "share": 75}, "added_cations_1e14_per_cm2": {"Ge": 1.81, "Sc": 5.44}, "method": "Learned potentials made this structure. NEP89 quenched the two films, and PET-MAD relaxed them, and then, with every mass set to 25 u, melted the middle of the stack at 5000 K, held it at 3200 K for 4.5 ps, cooled it to 1400 K in 9 ps and then to 100 K, and relaxed it. r²SCAN at 500 eV (PAW, Γ point, dipole correction) then relaxed it for up to 12 steps, towards 0.12 eV/Å. Atoms tagged 0 stayed where the potentials put them, and those tagged 2 moved as one body. The undoped stacks' and crystalline oxides' values were calculated beforehand in the DFT code, with the same PAW files. A threshold shift is the vacuum step of a blank, which is the same stack with a layer of HfO₂, less this stack's.", "check_against_measurements": "This method missed its check: for six elements, differences between mean shifts were 0.32 V off, where 0.25 was allowed and predicting no change gives 0.44. That supports a large change's direction, and not its size. The other quantities are unchecked. No measured shift was compared for Ge. Measured with Sc alone, in other stacks: −0.05 V for a whole film of its oxide, with fixed charge taken out (Adachi et al., ECS Transactions 11(4), 157, 2007).", "limits": "There is no silicon channel, gate metal or fixed charge, and the layer was put at the interface by hand. The potentials have no explicit long-range electrostatics. PET-MAD's energies favour large dipoles more than r²SCAN's do, so it probably exaggerates differences between layers. The slab's free faces can set its gap. The melt's height is fixed by an assumed volume for each oxide, which the added thickness mostly repeats.", "note": "This is one small glass. Its step scatters from glass to glass by 0.6 to 1.2 V, depending on the layer, so only the mean of many is a prediction. A state's shares are as the DFT code divides it among the atoms, and another division would give other shares.", "zero_of_the_shifts": "The blank only adds HfO₂ to HfO₂, which should shift nothing, yet its vacuum step lies 0.26 ± 0.05 V from that of the stack with no layer, for an unknown cause. So the zero of these shifts is unsure by about that much, and those from the blank were mostly more negative than the measured ones. This layer's mean shift is negative from the blank and positive from the stack with no layer, so the calculation doesn't show which way it moves a threshold.", "threshold_shift_of_all_cells_V": {"mean": -0.05, "standard_error": 0.074, "cells": 128, "mean_from_the_stack_with_no_layer": 0.215}, "r2SCAN": {"vacuum_step_hafnia_less_silica_eV": -2.724, "slab_gap_eV": 3.16, "highest_filled_state_shares": {"O": 0.94, "Si": 0.02, "Hf": 0.0, "Sc": 0.02, "Ge": 0.02}, "lowest_empty_state_shares": {"O": 0.39, "Si": 0.0, "Hf": 0.61, "Sc": 0.0, "Ge": 0.0}, "threshold_shift_V": 1.748, "largest_force_left_eV_per_angstrom": 0.099, "dopants": {"Ge": {"effective_coordination_number": 3.94, "oxygen_bond_angstrom": 1.744, "share_of_its_oxygens_on_Si": 0.62, "share_of_its_oxygens_on_Hf": 0.0}, "Sc": {"effective_coordination_number": 4.87, "oxygen_bond_angstrom": 2.076, "share_of_its_oxygens_on_Si": 0.45, "share_of_its_oxygens_on_Hf": 0.41}}, "Si_O_Si_bridges": 40, "oxygens_on_one_Si": 16, "O_O_bonds": 0}, "structure_from_the_learned_potentials": {"cell_angstrom": [10.5, 10.5, 29.0], "elements": "O O O O O O Si O Si Si Si O O O O O Si Si Si O O O O O O Si Si Si O O O Si O O O O Si O O O O Si O O O O Si Si O O Si Si O O Si O O O O O Si Si Si Si O O O Si O O O Si O O Hf O O Hf O Hf O O O Hf O Hf O O O O Hf O Hf Hf Hf Hf O O O O O O Hf O O O Hf O Hf O O O O Hf O O Hf Hf O O O Hf O O Hf O Hf O O O Hf Hf O O O Hf Hf O O O O Hf O O Sc Sc Sc O O O O O Sc O Ge O O O O O Ge Sc O Sc O", "tags": "101110011011010001010010011000100001011110010000100011110011111001010101211122122221221112212111211211222111121122221212211221122111221221112221111111111111111111111", "positions_angstrom": [[8.027, 2.776, 9.749], [5.072, 6.774, 6.544], [4.516, 4.112, 10.63], [4.252, 4.633, 13.669], [1.073, 8.129, 12.017], [7.881, 7.636, 6.207], [1.552, 8.604, 6.549], [7.277, 7.448, 11.095], [4.029, 5.477, 9.928], [4.148, 9.952, 6.382], [8.132, 0.007, 11.818], [5.146, 6.602, 10.025], [2.979, 3.093, 6.451], [1.278, 0.316, 12.58], [3.766, 5.393, 8.274], [9.77, 1.144, 8.639], [4.413, 2.364, 6.683], [6.256, 8.362, 12.02], [8.202, 1.289, 9.042], [2.856, 6.038, 10.947], [1.189, 4.68, 8.033], [5.832, 3.13, 6.375], [2.964, 8.639, 10.529], [2.469, 7.542, 7.414], [9.342, 5.638, 5.486], [1.986, 7.399, 10.796], [3.98, 9.736, 11.196], [9.357, 4.074, 5.932], [6.7, 7.83, 8.398], [0.802, 9.751, 7.413], [0.915, 6.904, 9.729], [0.252, 5.694, 8.894], [4.373, 0.968, 5.834], [9.897, 6.681, 7.894], [2.63, 5.498, 5.951], [7.389, 5.428, 9.335], [3.447, 0.871, 8.836], [3.849, 9.991, 12.807], [0.656, 9.924, 10.046], [8.212, 1.436, 12.559], [8.096, 3.612, 14.099], [7.42, 2.819, 6.655], [1.883, 1.278, 8.653], [3.126, 4.835, 16.178], [0.444, 3.66, 5.844], [4.423, 2.023, 8.271], [1.805, 4.212, 6.576], [0.62, 0.262, 8.652], [7.104, 9.592, 12.659], [3.784, 10.035, 7.974], [9.432, 7.019, 6.353], [6.34, 7.835, 6.821], [5.423, 9.152, 10.859], [9.861, 4.755, 9.84], [6.693, 6.842, 9.694], [2.355, 7.252, 14.691], [8.34, 2.939, 5.246], [7.462, 1.465, 7.588], [5.264, 7.723, 13.106], [3.765, 0.608, 10.382], [4.075, 3.955, 15.159], [8.314, 4.33, 10.117], [1.124, 9.741, 15.894], [3.541, 6.37, 6.999], [8.438, 3.956, 7.33], [7.812, 0.22, 10.196], [2.795, 9.296, 5.677], [7.209, 2.315, 13.481], [5.598, 9.187, 6.257], [9.49, 9.664, 11.974], [0.24, 7.899, 5.81], [0.554, 9.774, 11.661], [7.804, 3.084, 21.735], [6.455, 1.29, 19.932], [2.464, 6.738, 19.688], [0.277, 5.708, 16.106], [7.803, 10.085, 21.736], [3.965, 1.33, 22.233], [6.488, 8.3, 19.633], [1.3, 6.579, 23.328], [7.847, 1.332, 23.693], [10.332, 6.581, 21.934], [10.331, 3.081, 21.936], [7.605, 3.058, 19.578], [2.594, 4.83, 23.704], [1.3, 3.079, 23.328], [1.267, 8.606, 17.136], [3.757, 2.882, 18.171], [0.902, 6.266, 18.518], [7.847, 4.832, 23.691], [6.554, 3.079, 23.322], [3.792, 8.322, 20.099], [9.217, 4.83, 22.22], [2.369, 2.966, 19.546], [2.056, 6.454, 16.489], [7.66, 10.048, 19.579], [0.154, 1.33, 23.748], [3.502, 6.888, 17.981], [0.048, 8.999, 14.933], [5.408, 1.329, 23.754], [9.273, 10.028, 18.245], [3.694, 2.415, 15.077], [1.3, 10.079, 23.328], [0.153, 4.831, 23.75], [2.554, 6.583, 21.746], [6.304, 4.71, 19.751], [10.221, 8.218, 18.529], [8.9, 4.774, 19.853], [5.064, 1.237, 18.477], [10.33, 10.079, 21.937], [0.749, 3.405, 18.433], [3.739, 1.274, 20.128], [5.078, 10.08, 21.941], [6.554, 6.578, 23.322], [2.595, 1.333, 23.705], [5.407, 8.328, 23.753], [5.115, 8.378, 18.019], [9.217, 1.33, 22.221], [1.216, 8.476, 19.869], [2.552, 3.084, 21.745], [7.805, 6.584, 21.735], [7.442, 6.47, 19.572], [2.573, 9.99, 15.186], [2.595, 8.332, 23.702], [3.967, 8.329, 22.231], [8.961, 8.341, 20.16], [10.248, 1.445, 18.198], [5.407, 4.829, 23.753], [7.846, 8.331, 23.69], [6.265, 2.858, 17.936], [2.539, 10.018, 19.674], [9.783, 4.946, 17.675], [0.153, 8.328, 23.75], [5.078, 3.08, 21.941], [5.534, 4.403, 15.95], [6.554, 10.078, 23.323], [9.218, 8.33, 22.22], [3.785, 10.078, 18.109], [6.823, 1.72, 14.929], [6.101, 6.461, 17.926], [5.079, 6.579, 21.939], [3.965, 4.829, 22.232], [2.552, 10.086, 21.746], [3.328, 4.845, 19.936], [3.987, 8.527, 14.383], [2.791, 1.074, 13.678], [0.438, 7.377, 13.907], [3.052, 2.467, 12.353], [5.944, 2.698, 12.559], [5.204, 8.03, 16.014], [10.047, 5.8, 13.242], [8.833, 2.878, 17.734], [4.962, 4.628, 18.158], [1.285, 1.095, 19.468], [8.453, 5.168, 13.244], [6.32, 10.156, 17.964], [9.003, 1.429, 20.005], [8.868, 6.8, 18.126], [7.986, 4.558, 11.68], [8.077, 5.021, 16.555], [4.398, 3.499, 12.287], [7.333, 3.179, 16.161], [0.611, 0.641, 16.597], [6.549, 6.264, 15.779], [7.431, 6.297, 14.072]]}, "structure_after_r2SCAN": {"cell_angstrom": [10.5, 10.5, 29.0], "elements": "O O O O O O Si O Si Si Si O O O O O Si Si Si O O O O O O Si Si Si O O O Si O O O O Si O O O O Si O O O O Si Si O O Si Si O O Si O O O O O Si Si Si Si O O O Si O O O Si O O Hf O O Hf O Hf O O O Hf O Hf O O O O Hf O Hf Hf Hf Hf O O O O O O Hf O O O Hf O Hf O O O O Hf O O Hf Hf O O O Hf O O Hf O Hf O O O Hf Hf O O O Hf Hf O O O O Hf O O Sc Sc Sc O O O O O Sc O Ge O O O O O Ge Sc O Sc O", "tags": "101110011011010001010010011000100001011110010000100011110011111001010101211122122221221112212111211211222111121122221212211221122111221221112221111111111111111111111", "positions_angstrom": [[8.025, 2.755, 9.746], [5.072, 6.774, 6.544], [4.518, 4.015, 10.539], [4.36, 4.42, 13.55], [1.175, 8.081, 11.954], [7.881, 7.636, 6.207], [1.552, 8.604, 6.549], [7.36, 7.407, 11.008], [4.059, 5.422, 9.907], [4.148, 9.952, 6.382], [8.171, -0.119, 11.72], [5.195, 6.522, 10.056], [2.979, 3.093, 6.451], [1.201, 0.234, 12.606], [3.766, 5.393, 8.274], [9.77, 1.144, 8.639], [4.413, 2.364, 6.683], [6.308, 8.292, 11.91], [8.202, 1.289, 9.042], [2.886, 5.985, 10.927], [1.189, 4.68, 8.033], [5.832, 3.13, 6.375], [3.043, 8.564, 10.383], [2.469, 7.542, 7.414], [9.342, 5.638, 5.486], [2.058, 7.36, 10.717], [4.037, 9.652, 11.081], [9.357, 4.074, 5.932], [6.7, 7.83, 8.398], [0.802, 9.751, 7.413], [0.938, 6.89, 9.706], [0.252, 5.694, 8.894], [4.373, 0.968, 5.834], [9.897, 6.681, 7.894], [2.63, 5.498, 5.951], [7.387, 5.391, 9.216], [3.447, 0.871, 8.836], [3.847, 9.829, 12.692], [0.719, 9.912, 10.034], [8.318, 1.314, 12.443], [8.033, 3.463, 13.945], [7.42, 2.819, 6.655], [1.883, 1.278, 8.653], [3.181, 4.577, 16.023], [0.444, 3.66, 5.844], [4.423, 2.023, 8.271], [1.805, 4.212, 6.576], [0.62, 0.262, 8.652], [7.124, 9.518, 12.595], [3.784, 10.035, 7.974], [9.432, 7.019, 6.353], [6.34, 7.835, 6.821], [5.495, 9.11, 10.755], [9.848, 4.762, 9.842], [6.717, 6.792, 9.64], [2.4, 6.995, 14.497], [8.34, 2.939, 5.246], [7.462, 1.465, 7.588], [5.319, 7.58, 12.946], [3.797, 0.567, 10.365], [4.146, 3.714, 15.013], [8.298, 4.318, 10.04], [1.138, 9.466, 15.654], [3.541, 6.37, 6.999], [8.438, 3.956, 7.33], [7.812, 0.154, 10.127], [2.795, 9.296, 5.677], [7.227, 2.131, 13.308], [5.598, 9.187, 6.257], [9.494, 9.483, 11.851], [0.24, 7.899, 5.81], [0.562, 9.691, 11.628], [7.863, 2.756, 21.502], [6.517, 0.97, 19.725], [2.512, 6.426, 19.451], [0.326, 5.39, 15.901], [7.862, 9.757, 21.503], [4.024, 1.002, 22.0], [6.557, 7.999, 19.417], [1.359, 6.251, 23.095], [7.906, 1.004, 23.46], [10.391, 6.253, 21.701], [10.39, 2.753, 21.703], [7.676, 2.738, 19.362], [2.654, 4.502, 23.471], [1.359, 2.751, 23.095], [1.258, 8.324, 16.894], [3.807, 2.547, 17.944], [0.93, 5.957, 18.321], [7.906, 4.503, 23.458], [6.613, 2.75, 23.089], [3.857, 8.007, 19.881], [9.276, 4.502, 21.987], [2.427, 2.638, 19.304], [2.084, 6.183, 16.265], [7.722, 9.736, 19.346], [0.213, 1.001, 23.515], [3.491, 6.687, 17.745], [0.074, 8.73, 14.684], [5.467, 1.0, 23.52], [9.328, 9.718, 18.027], [3.781, 2.172, 14.956], [1.359, 9.75, 23.095], [0.212, 4.502, 23.517], [2.613, 6.255, 21.513], [6.381, 4.384, 19.56], [10.273, 7.911, 18.308], [8.967, 4.463, 19.647], [5.133, 0.92, 18.261], [10.389, 9.751, 21.704], [0.802, 3.095, 18.229], [3.802, 0.945, 19.902], [5.137, 9.751, 21.708], [6.613, 6.25, 23.088], [2.654, 1.005, 23.472], [5.466, 8.0, 23.52], [5.158, 8.08, 17.824], [9.276, 1.002, 21.988], [1.28, 8.165, 19.635], [2.611, 2.756, 21.512], [7.864, 6.255, 21.502], [7.499, 6.162, 19.351], [2.611, 9.734, 15.026], [2.654, 8.004, 23.469], [4.026, 8.001, 21.998], [9.02, 8.021, 19.939], [10.297, 1.134, 17.959], [5.466, 4.501, 23.52], [7.905, 8.003, 23.457], [6.317, 2.554, 17.756], [2.598, 9.699, 19.439], [9.844, 4.64, 17.472], [0.212, 8.0, 23.517], [5.137, 2.751, 21.708], [5.587, 4.135, 15.823], [6.613, 9.75, 23.09], [9.277, 8.001, 21.987], [3.842, 9.768, 17.882], [6.855, 1.482, 14.736], [6.102, 6.148, 17.77], [5.138, 6.25, 21.706], [4.024, 4.501, 21.999], [2.611, 9.757, 21.513], [3.399, 4.529, 19.68], [4.022, 8.317, 14.212], [2.81, 0.908, 13.571], [0.49, 7.113, 13.685], [3.061, 2.324, 12.262], [5.959, 2.449, 12.365], [5.259, 7.737, 15.838], [10.093, 5.528, 13.052], [8.882, 2.561, 17.528], [5.031, 4.289, 17.983], [1.357, 0.768, 19.19], [8.457, 5.019, 13.121], [6.39, 9.855, 17.746], [9.072, 1.103, 19.786], [8.91, 6.506, 17.907], [7.848, 4.549, 11.575], [8.106, 4.728, 16.415], [4.436, 3.31, 12.145], [7.375, 2.902, 15.983], [0.607, 0.365, 16.336], [6.597, 6.016, 15.64], [7.547, 6.2, 13.998]]}, "run_times": ["melt and quench of 2 cells with the learned potential PET-MAD, 64 runs (165 atoms): 1,991 to 5,880 s each on 4 vCPUs (AMD EPYC, Intel Xeon).", "r²SCAN relaxation, 128 runs (165 atoms): 129 to 1,307 s each on 16 vCPUs (AMD EPYC, Intel Xeon).", "HSE06 single point, 4 runs (165 atoms): 437 to 1,139 s each on 16 vCPUs (AMD EPYC, Intel Xeon)."]}